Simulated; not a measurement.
{"formula": "NaAcMo2O8", "space_group": "I-4", "property": "effective masses", "method": {"name": "r²SCAN without spin–orbit coupling or phonons, as the bare bands' conductivity masses, averaged over each edge's carriers at 300 K", "program": "The DFT code and BoltzTraP2 26.3.1"}, "notes": ["A carrier's mass is the harmonic mean over directions.", "The distance to the next band is the least at one k-point, among the states within 0.1 eV of the edge.", "The remaining notes are on the crystal's structure and ground state.", "In a wide-gap oxide of Ti, V, Nb, Ta, Mo or W, the gap in r²SCAN is typically 0 to 15% below the measured edge of absorption, by our tests."], "caution": "Some of these results are doubtful; see the notes after them.", "structure": {"cell": {"a": 5.433, "c": 11.851}, "sites": [["Na", "2a", 0, 0, 0], ["Ac", "2c", 0, 0.5, 0.25], ["Mo", "2b", 0, 0, 0.5], ["Mo", "2d", 0, 0.5, 0.75], ["O", "8g", 0.1398, 0.2308, 0.416], ["O", "8g", 0.1369, 0.738, 0.8312]], "relaxed_in": "r²SCAN", "starting_structure": "a calculated one from the Alexandria database"}, "values": {"electron_mass_mₑ": 2.5, "electron_masses_by_direction_mₑ": {"in the ab plane": 1.8, "along c": 26}, "electron_density_of_states_mass_mₑ": 3.9, "effective_density_of_conduction_states_at_300_K_per_cm3": 1.9e+20, "conduction_bottom_at": "Γ", "distance_to_the_next_conduction_band_eV": 0.13, "hole_mass_mₑ": 3.8, "hole_masses_by_direction_mₑ": {"in the ab plane": 2.8, "along c": 16}, "hole_density_of_states_mass_mₑ": 8.7, "effective_density_of_valence_states_at_300_K_per_cm3": 6.4e+20, "valence_top_at": "Γ", "distance_to_the_next_valence_band_eV": 0.0}, "ground_state": {"method": "r²SCAN", "program": "dft", "energy_above_hull_meV_per_atom": 0, "magnetic_order": "none"}, "notes_on_the_results": {"notes": ["Two bands meet at the valence top, to within 5 meV."], "on_the_method": {"known_error": "We have no test on bands as narrow as its holes', whose masses depend strongly on the functional, and whose real carriers often hop as small polarons, while in our tests the electrons' masses of 12 semiconductors were 8% off HSE06's."}}, "run_times": {"this_property": ["r²SCAN single point with band energies, 2 runs (12 atoms, 75 k-points): 15 s (bands at 2 k-points) and 29 s (bands at 49 k-points) on 4 vCPUs (Intel Xeon).", "r²SCAN single point with band energies, 4 runs (12 atoms, 75 k-points): from 19 s to 31 s (both of those: bands at 320 k-points) on 16 vCPUs, summing to 94 s.", "BoltzTraP2, band interpolation and Boltzmann transport (12 atoms, 10 bands, 556 irreducible k-points): 8 s on 4 vCPUs (Intel Xeon).", "Together these used 29 vCPU-minutes."]}}